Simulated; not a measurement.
{"formula": "GeS", "space_group": "Pnma", "property": "relaxed structure and ground state", "method": {"name": "PBE+D3", "program": "dft", "in_general": "The crystal is relaxed with density functional theory in a plane-wave PAW code, using PBE+D3, with spin. That is PBE, a GGA functional, with the D3(BJ) correction for dispersion forces. DFT starts from a learned potential's guess (PET-MAD or PET-OMat) where that lies near the starting structure, and from the starting structure too where the guess goes far. A few collinear magnetic orders are tried wherever a moment survives, and the relaxation keeps the starting symmetry unless such an order lowers it. All this is at 0 K, for perfectly ordered crystals, without zero-point energy, spin–orbit coupling or a Hubbard U."}, "caution": "Some of these results are doubtful; see the notes after them.", "values": {"volume_Å3_per_atom": 21.36, "density_g_per_cm3": 4.07, "formation_energy_eV_per_atom": -0.354, "band_gap_eV": 1.23, "least_direct_gap_eV": 1.27, "magnetic_order": "none"}, "structure": {"cell": {"a": 10.657, "b": 3.68, "c": 4.357}, "sites": [["Ge", "4c", 0.1245, 0.25, 0.1352], ["S", "4c", 0.3494, 0.25, 1.0051]], "relaxed_in": "PBE+D3", "starting_structure": "a measured one from the Crystallography Open Database", "before_relaxation": {"space_group": "Pnma", "cell": {"a": 10.47, "b": 3.641, "c": 4.297}, "sites": [["Ge", "4c", 0.122, 0.25, 0.127], ["S", "4c", 0.3491, 0.25, 0.9989]]}}, "measured": ["Measured at an unlisted temperature: a = 10.470 Å, b = 3.641 Å and c = 4.297 Å (Bissert and Hesse, Acta Crystallographica B 34, 1322, 1978; COD 2107064). The relaxed volume is 4.3% larger. In the measured cell, the relaxed fractional coordinates put every atom within 0.05 Å of its measured place."], "notes_on_the_results": {"notes": ["Relaxed GeS: space group Pnma, 8 atoms in the primitive cell, 21.36 Å³ per atom, 4.07 g/cm³", "Neighbours: Ge has 3 S at 2.46 Å [GeS₃ trigonal pyramid]. S has 3 Ge at 2.46 Å. The shortest Ge–Ge distance is 3.44 Å.", "The strongest bonds, judged by their lengths, form layers, and the shortest contact between those is Ge–S at 3.32 Å.", "Formation energy: −0.354 eV per atom, from Ge (space group Fd-3m) and orthorhombic S₈ (space group Fddd).", "D3's coefficients for Ge aren't steady in this crystal. As its lengths go from 85% to 102%, their change moves D3's energy by 56 meV per atom, by the program s-dftd3. In our tests of HSE06+D3, crystals in which it moved by over 8 meV per atom typically came out 2% larger in volume than in r²SCAN+rVV10, and others 3% smaller. So this cell and its energy may be false.", "Magnetism: no moments survive from a start with parallel spins.", "Band gap (PBE+D3): 1.23 eV, indirect, from a point near k = (0, 0, 0.33) to Γ. The least direct gap is 1.27 eV, at Γ. Here k is in the reciprocal axes of the conventional cell."], "on_the_method": {"caveats": ["D3's coefficients for Ge aren't steady in this crystal. As its lengths go from 85% to 102%, their change moves D3's energy by 56 meV per atom, by the program s-dftd3. In our tests of HSE06+D3, crystals in which it moved by over 8 meV per atom typically came out 2% larger in volume than in r²SCAN+rVV10, and others 3% smaller. So this cell and its energy may be false.", "D3's coefficients change steeply with this crystal's size, which may have given it a false cell, energy, modulus or magnetic order."]}}, "run_times": {"this_calculation": ["PBE+D3 single point (8 atoms, 60 k-points, spin-polarised): 8 s on 4 vCPUs (Intel Xeon).", "PBE+D3 relaxation, 2 runs (8 atoms): 35 s (60 k-points, 14 steps) and 1.7 min (240 k-points, 7 steps) on 4 vCPUs (Intel Xeon).", "PBE+D3 single point with band energies, 2 runs (8 atoms, 60 k-points): 5 s (bands at 28 k-points) and 10 s (bands at 100 k-points) on 4 vCPUs (Intel Xeon).", "s-dftd3, D3 dispersion energies at several volumes (8 atoms): 1 s on 4 vCPUs (Intel Xeon).", "Together these used 11 vCPU-minutes."]}}